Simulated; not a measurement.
{"formula": "In2Ti3S8", "space_group": "C2/m", "property": "band gap", "method": {"name": "HSE06, without phonons or spin–orbit coupling", "program": "dft", "known_error": "In our tests on 44 magnetic insulators of 3d metals, HSE06 missed the measured gap, mostly an edge of absorption, by 0.7 eV on average, and was usually too wide."}, "notes": ["Whether the gap is direct is judged in the zone of the magnetic cell, which is twice as large as the crystal's primitive cell and folds its bands.", "HSE06 can hold up moments and open a false gap in a compound that is really a metal, as many with one d electron or a mixed valence are.", "HSE06 with spin–orbit coupling isn't set up here for magnets.", "Spin–orbit coupling, which is left out, may change this gap.", "The remaining notes are on the crystal's structure and ground state.", "r²SCAN can give a metal moments that are too large, or that the real one lacks, and can choose the wrong order."], "caution": "The crystal's structure or ground state is in some doubt; see the notes after the results.", "structure": {"cell": {"a": 12.808, "b": 7.315, "c": 6.305, "beta": 109.93}, "sites": [["In", "4i", 0.3161, 0, 0.8618], ["Ti", "2a", 0, 0, 0], ["Ti", "4h", 0, 0.2762, 0.5], ["S", "4i", 0.1076, 0, 0.74], ["S", "4i", 0.3739, 0, 0.2823], ["S", "8j", 0.1147, 0.2248, 0.2664]], "relaxed_in": "r²SCAN", "starting_structure": "a calculated one from the Alexandria database"}, "values": {"band_gap_eV": 0.97, "gap_type": "indirect, but nearly direct", "least_direct_gap_eV": 1.0, "band_gap_with_spin_orbit_eV": null, "sizes_of_the_largest_moments_within_atomic_spheres_μB": {"Ti": 0.72}}, "ground_state": {"method": "r²SCAN", "program": "dft", "energy_above_hull_meV_per_atom": 64, "band_gap_eV": 0.0, "magnetic_order": "antiferromagnetic"}, "notes_on_the_results": {"notes": ["The structure was relaxed as a metal's, since r²SCAN leaves it no gap.", "The remaining notes are on the crystal's structure and ground state.", "The ground state's bands, in r²SCAN, touch or overlap only slightly, and that functional can close a real gap."]}, "run_times": {"this_property": ["HSE06 single point with band energies, 3 runs (26 atoms, 30 k-points, spin-polarised): from 52 s (bands at 8 k-points) to 71 s (bands at 5 k-points) on 32 vCPUs, summing to 3.2 min.", "PBEsol+U single point, 2 runs (26 atoms, 4 k-points, spin-polarised): 15 to 16 s each on 4 vCPUs (Intel Xeon).", "PBEsol+U search for the lowest filling of the orbitals (26 atoms, 4 k-points, spin-polarised, light settings): 4.0 min on 4 vCPUs (Intel Xeon).", "Together these used 2.0 vCPU-hours."]}}